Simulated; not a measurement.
{"formula": "Na2PbGeCl6", "space_group": "R3", "property": "Bader charges", "method": {"name": "r²SCAN+rVV10, with Bader's analysis of the density", "program": "our DFT code", "known_error": "In our tests on over 100 crystals, our DFT code's and VASP's mean charges of an element differed by 0.01 e in the median, and by about 0.3 e at most, in perchlorates, where our DFT code's match a calculation with all the electrons."}, "notes": ["A Bader charge is not an oxidation state: in a salt it's usually smaller, and in an alloy it also counts how the atoms share the space.", "Our own script averages the atoms' charges, and gives any maximum of the density on a bond between two like atoms of a non-metal or metalloid to those atoms.", "The values leave out spin–orbit coupling.", "The remaining notes are on the crystal's structure and ground state.", "Without spin–orbit coupling, the gap in r²SCAN+rVV10 of a halide of Tl or Pb is typically about 10% too narrow.", "With spin–orbit coupling a gap in r²SCAN+rVV10 is usually too narrow, so it needn't be nearer the real one than the gap without."], "structure": {"cell": {"a": 7.132, "c": 18.422}, "sites": [["Na", "3a", 0, 0, 0], ["Na", "3a", 0, 0, 0.4891], ["Pb", "3a", 0, 0, 0.1954], ["Ge", "3a", 0, 0, 0.683], ["Cl", "9b", 0.0067, 0.3009, 0.0989], ["Cl", "9b", 0.0278, 0.7366, 0.6016]], "relaxed_in": "r²SCAN+rVV10", "starting_structure": "a calculated one from the Alexandria database"}, "values": {"mean_charges_e": {"Na": 0.88, "Pb": 1.32, "Ge": 1.2, "Cl": -0.71}, "mean_basin_volumes_Å3": {"Na": 9.2, "Pb": 25.7, "Ge": 18.3, "Cl": 33.8}}, "ground_state": {"method": "r²SCAN+rVV10", "program": "our DFT code", "energy_above_hull_meV_per_atom": 49, "magnetic_order": "none"}, "run_times": {"this_property": ["Our DFT code, r²SCAN+rVV10 single point with Bader charges (10 atoms, 162 k-points): 66 s on 4 vCPUs (Intel Xeon)."]}}